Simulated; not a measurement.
{"material": "amorphous In₂O₃ on monolayer MoS₂", "family": "amorphous insulators on monolayer channels", "design": {"channel": "MoS2", "host": "In", "guest": null, "share": 0.1, "nitrogen": 0}, "what": "one periodic stack of amorphous In₂O₃ and monolayer MoS₂, with two interfaces", "formula": "In52Mo12H8O82S24", "method": "A stack is periodic, with one perfect trigonal prismatic sheet of 12 formula units between the two faces of a film of the insulator. The film was melted and quenched alone by the learned potential PET-MAD, with every mass set to 25 u, and four hydrogens on each face, which extra anions balance (two H₂O in an oxide). Restraints kept it within 21 Å, the anions apart, and each hydrogen on an anion near its face. That potential, with D3's dispersion, laid the sheet on the film and set the stack's height. Then r²SCAN+rVV10 relaxed its atoms for up to about eight steps at Γ, and r²SCAN at one other k-point lined up the sheet and the film's middle by the potentials at their atoms. The insulator's edges are medians over 6 cells of the glass alone, which PET-MAD quenched and r²SCAN relaxed. They are from PBE0 with 1/ε∞ of exact exchange, in one snapshot of PET-MAD's zero-point and 300 K vibrations. The sheet is cut from the 2H crystal, as r²SCAN+rVV10 relaxes that. Its edges are the free sheet's in HSE06, each moved as spin–orbit coupling moves r²SCAN's. The code is our DFT code, but for the crystal, the spin–orbit shifts and the glass's ε∞, which are VASP's.", "check_against_measurements": {"summary": "This method failed its check, against 20 barriers for holes by photoemission on MoS₂ and WS₂ of one or more layers. A change of insulator was 1.31 eV off (root mean square), where 0.5 was allowed and predicting no change gives 1.28. The values were 1.0 eV off, and the worst, one each of TiO₂ and ZnO, 2.5 eV. Three changes of channel on silica were 0.95 eV off, against 0.57. Six conduction edges by internal photoemission were from 0.4 eV too low to 1.4 eV too high. These figures are from before hydrogen was tethered to the anions in the melt. The channel's gap, which the barrier for electrons subtracts, is unchecked, as are the density, the permittivity and the bonds.", "properties": {}}, "caveats": ["The barriers rest on the dipoles of the film's faces, which the potential and the assumed amount of hydrogen set, and the standard errors leave that out. The potential feels no long-range field, and nothing keeps a film unpolarised. So a stack's barriers are for the film's middle, between faces whose own can differ by 2 eV. An insulator that is grown on a sheet may meet it quite differently, and its screening of the sheet's gap isn't included.", "A stack has a gap if r²SCAN gives it over 0.3 eV at its one k-point. The others are averaged in, and the mean is unsound if they are the majority.", "By our own rule, a cell is partly crystallised if its cations' strongest Bragg peak is over half a perfect crystal's. Glassy ones have 0.15 to 0.4 of it, and some lie between.", "The hybrid's gaps of these glasses can miss those of real films by about 2 eV either way. Silica's is 9.9 eV against a measured 8.9 (Afanas'ev and Stesmans, 2000).", "The quick quench leaves defects in some films, such as molecules of water, or silicon with under four anions."], "this_stack": {"electron_barrier_ev": -1.044, "hole_barrier_ev": 1.309, "r2scan_gap_at_one_k_point_ev": 1.193}, "mean_of_all_stacks": {"electron_barrier_ev": -0.743, "hole_barrier_ev": 1.008, "percent_with_a_gap": 100.0}, "partly_crystallised": false, "strongest_bragg_peak_of_the_cations": 0.482, "closest_pair_across_without_hydrogen": {"atoms": "S–O", "angstrom": 2.89}, "hydrogens_on_no_anion": 0, "oxygens_with_two_or_more_hydrogens": 0, "quench_ps": 15.6, "structure_from_learned_potential": {"lattice_angstrom": [[11.0, 0.0, 0.0], [-5.5, 9.526, 0.0], [0.0, 0.0, 26.462]], "sites_fractional": [["Mo", 0.1585, 0.6629, 0.0457], ["S", 0.8245, 0.3304, 0.9863], ["S", 0.8254, 0.3326, 0.1037], ["Mo", 0.3253, 0.996, 0.0456], ["S", 0.9927, 0.6639, 0.9863], ["S", 0.9912, 0.6649, 0.1036], ["Mo", 0.1585, 0.1637, 0.0452], ["S", 0.824, 0.8303, 0.9866], ["S", 0.8264, 0.8314, 0.1041], ["Mo", 0.3248, 0.496, 0.0453], ["S", 0.9915, 0.1634, 0.9863], ["S", 0.9923, 0.1647, 0.1036], ["Mo", 0.4909, 0.8289, 0.0459], ["S", 0.1589, 0.497, 0.9866], ["S", 0.1579, 0.4958, 0.1041], ["Mo", 0.4911, 0.3308, 0.0459], ["S", 0.1592, 0.997, 0.9865], ["S", 0.1582, 0.9962, 0.1037], ["Mo", 0.6574, 0.6635, 0.0458], ["S", 0.3258, 0.3303, 0.9866], ["S", 0.324, 0.3296, 0.1042], ["Mo", 0.8254, 0.9974, 0.0454], ["S", 0.4913, 0.6636, 0.9868], ["S", 0.4894, 0.6614, 0.1042], ["Mo", 0.6587, 0.1646, 0.0457], ["S", 0.3253, 0.829, 0.9873], ["S", 0.3246, 0.8296, 0.1047], ["Mo", 0.8247, 0.4975, 0.045], ["S", 0.4923, 0.1648, 0.9877], ["S", 0.4914, 0.164, 0.1045], ["Mo", 0.9918, 0.8305, 0.0448], ["S", 0.657, 0.4972, 0.9869], ["S", 0.6584, 0.4974, 0.1044], ["Mo", 0.9914, 0.3304, 0.0451], ["S", 0.6575, 0.9966, 0.987], ["S", 0.6591, 0.9981, 0.1043], ["O", 0.1597, 0.1624, 0.5234], ["In", 0.6294, 0.3635, 0.7506], ["In", 0.1586, 0.7943, 0.4204], ["O", 0.919, 0.1519, 0.5844], ["In", 0.0947, 0.3349, 0.5538], ["In", 0.2071, 0.0374, 0.237], ["In", 0.6422, 0.293, 0.5442], ["In", 0.9318, 0.4499, 0.8154], ["In", 0.4729, 0.6354, 0.2625], ["In", 0.2142, 0.6278, 0.6102], ["O", 0.0185, 0.9937, 0.6312], ["O", 0.1349, 0.2335, 0.7276], ["O", 0.901, 0.5457, 0.3021], ["O", 0.0653, 0.3956, 0.395], ["O", 0.4682, 0.8079, 0.757], ["O", 0.5319, 0.8111, 0.3121], ["O", 0.3065, 0.5769, 0.6724], ["O", 0.9, 0.0129, 0.3669], ["In", 0.3666, 0.9173, 0.5355], ["O", 0.2209, 0.325, 0.6166], ["O", 0.2512, 0.8699, 0.7964], ["O", 0.8307, 0.987, 0.7566], ["O", 0.3389, 0.9869, 0.8942], ["O", 0.1186, 0.12, 0.1934], ["In", 0.8189, 0.8505, 0.695], ["O", 0.7164, 0.1933, 0.3036], ["O", 0.0237, 0.332, 0.4831], ["O", 0.0787, 0.5788, 0.7598], ["O", 0.4007, 0.5375, 0.451], ["In", 0.7715, 0.1352, 0.7308], ["O", 0.0425, 0.3468, 0.2896], ["O", 0.8877, 0.2431, 0.2023], ["O", 0.6073, 0.1733, 0.7126], ["In", 0.2082, 0.5329, 0.4583], ["In", 0.0798, 0.7133, 0.2652], ["In", 0.5925, 0.2226, 0.3578], ["In", 0.8745, 0.3651, 0.263], ["O", 0.2407, 0.6695, 0.284], ["O", 0.4602, 0.8998, 0.6182], ["O", 0.8701, 0.7242, 0.6514], ["In", 0.0962, 0.8563, 0.6135], ["O", 0.3194, 0.0483, 0.7102], ["In", 0.688, 0.0209, 0.5896], ["O", 0.1876, 0.1503, 0.2991], ["In", 0.8877, 0.3901, 0.4307], ["In", 0.7994, 0.8112, 0.4344], ["O", 0.5142, 0.0122, 0.3746], ["O", 0.779, 0.4919, 0.584], ["O", 0.4536, 0.8137, 0.4943], ["In", 0.5994, 0.9953, 0.4501], ["In", 0.9831, 0.1719, 0.4251], ["O", 0.779, 0.169, 0.4159], ["O", 0.9503, 0.7891, 0.5493], ["In", 0.4339, 0.4722, 0.6537], ["O", 0.5302, 0.3364, 0.3108], ["In", 0.9938, 0.1222, 0.8036], ["O", 0.8849, 0.999, 0.4752], ["O", 0.4723, 0.3045, 0.6326], ["In", 0.9806, 0.6689, 0.7132], ["O", 0.1715, 0.749, 0.5595], ["In", 0.944, 0.9865, 0.5475], ["O", 0.5923, 0.0828, 0.522], ["O", 0.0557, 0.6039, 0.4616], ["In", 0.8072, 0.8327, 0.2462], ["In", 0.9607, 0.5947, 0.5327], ["O", 0.9796, 0.8175, 0.4078], ["O", 0.6701, 0.2024, 0.611], ["O", 0.9529, 0.2869, 0.7887], ["In", 0.4983, 0.8043, 0.679], ["O", 0.5255, 0.5714, 0.5871], ["O", 0.9457, 0.2962, 0.684], ["In", 0.3214, 0.2292, 0.5762], ["O", 0.2872, 0.9632, 0.4687], ["O", 0.6493, 0.0793, 0.7999], ["In", 0.4892, 0.6029, 0.7646], ["O", 0.6553, 0.6193, 0.3896], ["In", 0.035, 0.1773, 0.6546], ["O", 0.0022, 0.8581, 0.2671], ["In", 0.7429, 0.6688, 0.5829], ["O", 0.2863, 0.5182, 0.7896], ["In", 0.3695, 0.867, 0.3197], ["O", 0.7193, 0.8558, 0.5668], ["In", 0.0404, 0.198, 0.2454], ["O", 0.4679, 0.2204, 0.7963], ["O", 0.2843, 0.6863, 0.3927], ["O", 0.467, 0.2952, 0.5139], ["O", 0.1699, 0.115, 0.818], ["O", 0.6195, 0.7788, 0.2038], ["O", 0.2859, 0.9115, 0.2477], ["O", 0.0108, 0.4623, 0.5881], ["O", 0.0951, 0.5815, 0.8635], ["O", 0.6393, 0.7057, 0.8193], ["O", 0.4642, 0.4151, 0.7306], ["O", 0.8109, 0.4619, 0.7073], ["O", 0.3213, 0.4701, 0.223], ["O", 0.3687, 0.5035, 0.3335], ["O", 0.7697, 0.4898, 0.8126], ["In", 0.8253, 0.7024, 0.8216], ["O", 0.1972, 0.8813, 0.3478], ["In", 0.4843, 0.6714, 0.3863], ["O", 0.1367, 0.7282, 0.6609], ["In", 0.6465, 0.9013, 0.8238], ["O", 0.2681, 0.5475, 0.5417], ["In", 0.4957, 0.657, 0.5202], ["In", 0.1771, 0.5097, 0.3344], ["In", 0.4493, 0.028, 0.7716], ["O", 0.9652, 0.8211, 0.8745], ["O", 0.7399, 0.4181, 0.39], ["O", 0.4473, 0.8081, 0.863], ["In", 0.2743, 0.6981, 0.8095], ["O", 0.8469, 0.0092, 0.8635], ["In", 0.615, 0.4639, 0.4485], ["In", 0.298, 0.199, 0.7521], ["In", 0.8412, 0.3872, 0.6396], ["In", 0.7252, 0.0172, 0.3354], ["O", 0.3062, 0.0299, 0.5894], ["O", 0.7181, 0.9779, 0.6691], ["In", 0.4621, 0.1074, 0.6501], ["In", 0.0639, 0.9746, 0.3501], ["O", 0.9914, 0.5472, 0.2102], ["O", 0.6678, 0.6421, 0.2754], ["O", 0.4579, 0.2776, 0.4103], ["In", 0.716, 0.5351, 0.3283], ["In", 0.2935, 0.1554, 0.4625], ["O", 0.7774, 0.4279, 0.4887], ["In", 0.1334, 0.4306, 0.7313], ["O", 0.1745, 0.1693, 0.4028], ["O", 0.92, 0.7887, 0.7533], ["O", 0.6813, 0.6478, 0.4941], ["O", 0.6458, 0.8633, 0.4089], ["In", 0.1665, 0.9409, 0.851], ["O", 0.8386, 0.0235, 0.2655], ["O", 0.5954, 0.6835, 0.6943], ["In", 0.3448, 0.3032, 0.3472], ["H", 0.0604, 0.5356, 0.1916], ["H", 0.3594, 0.4514, 0.1932], ["H", 0.8079, 0.1497, 0.2058], ["H", 0.6128, 0.8611, 0.1966], ["H", 0.394, 0.0859, 0.9009], ["H", 0.4291, 0.8787, 0.8782], ["H", 0.8771, 0.9477, 0.8787], ["H", 0.0806, 0.6088, 0.8966]]}, "structure_after_r2scan": {"lattice_angstrom": [[11.0, 0.0, 0.0], [-5.5, 9.526, 0.0], [0.0, 0.0, 26.462]], "sites_fractional": [["Mo", 0.1462, 0.6649, 0.0412], ["S", 0.813, 0.3314, 0.9819], ["S", 0.8136, 0.3324, 0.1002], ["Mo", 0.3138, 0.998, 0.0409], ["S", 0.98, 0.6647, 0.9818], ["S", 0.9799, 0.6658, 0.1], ["Mo", 0.1467, 0.1644, 0.0408], ["S", 0.8126, 0.8314, 0.9823], ["S", 0.8147, 0.8319, 0.1003], ["Mo", 0.3135, 0.4978, 0.0408], ["S", 0.9797, 0.1644, 0.982], ["S", 0.9812, 0.1649, 0.0999], ["Mo", 0.4794, 0.8307, 0.0412], ["S", 0.1461, 0.4979, 0.9823], ["S", 0.1462, 0.4974, 0.1001], ["Mo", 0.4803, 0.3319, 0.0415], ["S", 0.1473, 0.9978, 0.9816], ["S", 0.1471, 0.9977, 0.0995], ["Mo", 0.6463, 0.665, 0.0414], ["S", 0.3141, 0.3313, 0.9819], ["S", 0.3125, 0.3309, 0.1001], ["Mo", 0.8137, 0.9984, 0.0413], ["S", 0.4803, 0.6649, 0.982], ["S", 0.4783, 0.6632, 0.1], ["Mo", 0.6469, 0.1653, 0.0414], ["S", 0.3129, 0.8309, 0.9822], ["S", 0.3129, 0.8313, 0.1004], ["Mo", 0.8136, 0.4985, 0.0411], ["S", 0.4811, 0.1659, 0.9829], ["S", 0.4796, 0.1646, 0.1005], ["Mo", 0.9803, 0.8315, 0.0406], ["S", 0.6466, 0.4987, 0.9822], ["S", 0.6471, 0.4987, 0.1005], ["Mo", 0.9791, 0.3306, 0.0411], ["S", 0.6463, 0.998, 0.9823], ["S", 0.6467, 0.9979, 0.1004], ["O", 0.1629, 0.1722, 0.5203], ["In", 0.6293, 0.3598, 0.7524], ["In", 0.1584, 0.7932, 0.4202], ["O", 0.923, 0.1525, 0.5854], ["In", 0.0976, 0.3357, 0.5542], ["In", 0.2103, 0.0377, 0.2365], ["In", 0.6364, 0.2942, 0.5477], ["In", 0.9339, 0.4452, 0.8184], ["In", 0.4745, 0.6362, 0.2636], ["In", 0.2169, 0.6245, 0.6113], ["O", 0.086, 0.0366, 0.616], ["O", 0.1283, 0.2213, 0.727], ["O", 0.9075, 0.5474, 0.3049], ["O", 0.0683, 0.3966, 0.3962], ["O", 0.4668, 0.8056, 0.7589], ["O", 0.5381, 0.8167, 0.3121], ["O", 0.3086, 0.5763, 0.6744], ["O", 0.9038, 0.0161, 0.3654], ["In", 0.3722, 0.9158, 0.5337], ["O", 0.2202, 0.33, 0.6184], ["O", 0.2449, 0.8636, 0.7972], ["O", 0.8229, 0.979, 0.7648], ["O", 0.3582, 0.015, 0.8892], ["O", 0.1307, 0.1276, 0.1923], ["In", 0.8087, 0.8404, 0.7062], ["O", 0.7198, 0.1938, 0.304], ["O", 0.0221, 0.3324, 0.4843], ["O", 0.0746, 0.5714, 0.7608], ["O", 0.4012, 0.5346, 0.4519], ["In", 0.7739, 0.1329, 0.7341], ["O", 0.0432, 0.3445, 0.2915], ["O", 0.8981, 0.2527, 0.2017], ["O", 0.6121, 0.174, 0.7145], ["In", 0.2094, 0.5331, 0.4589], ["In", 0.0861, 0.7171, 0.2681], ["In", 0.6007, 0.225, 0.3599], ["In", 0.8789, 0.368, 0.2638], ["O", 0.2491, 0.6711, 0.2846], ["O", 0.4731, 0.9019, 0.6219], ["O", 0.8912, 0.7607, 0.6542], ["In", 0.1072, 0.8579, 0.6132], ["O", 0.3211, 0.0427, 0.7103], ["In", 0.6942, 0.0225, 0.5912], ["O", 0.1951, 0.1504, 0.2992], ["In", 0.8897, 0.3909, 0.4338], ["In", 0.8005, 0.8108, 0.435], ["O", 0.51, 0.0136, 0.3769], ["O", 0.78, 0.4985, 0.588], ["O", 0.4628, 0.8138, 0.4953], ["In", 0.6068, 0.9982, 0.4503], ["In", 0.987, 0.1744, 0.424], ["O", 0.782, 0.1725, 0.4161], ["O", 0.9561, 0.7886, 0.5501], ["In", 0.4306, 0.4651, 0.6537], ["O", 0.5384, 0.3395, 0.3126], ["In", 0.9894, 0.1149, 0.8107], ["O", 0.8882, 0.0014, 0.4741], ["O", 0.4661, 0.2974, 0.6324], ["In", 0.9847, 0.6723, 0.7157], ["O", 0.1786, 0.7476, 0.5603], ["In", 0.9555, 0.9917, 0.5452], ["O", 0.5967, 0.0852, 0.5226], ["O", 0.0566, 0.6048, 0.4631], ["In", 0.8101, 0.833, 0.2447], ["In", 0.9613, 0.594, 0.5348], ["O", 0.9819, 0.8203, 0.4081], ["O", 0.6756, 0.2042, 0.6126], ["O", 0.9529, 0.2802, 0.7915], ["In", 0.5015, 0.7981, 0.6812], ["O", 0.5339, 0.5932, 0.5934], ["O", 0.9446, 0.2942, 0.6859], ["In", 0.3005, 0.2068, 0.5804], ["O", 0.2846, 0.9621, 0.4693], ["O", 0.6455, 0.0746, 0.8021], ["In", 0.4856, 0.5909, 0.7682], ["O", 0.6574, 0.6192, 0.3916], ["In", 0.0314, 0.1691, 0.6543], ["O", 0.0059, 0.8598, 0.2653], ["In", 0.7513, 0.6801, 0.5861], ["O", 0.2822, 0.5107, 0.7907], ["In", 0.3751, 0.8707, 0.3201], ["O", 0.7381, 0.8668, 0.5685], ["In", 0.0518, 0.2076, 0.2433], ["O", 0.4652, 0.2144, 0.7972], ["O", 0.2868, 0.6866, 0.3944], ["O", 0.4624, 0.2951, 0.5175], ["O", 0.1673, 0.1085, 0.8187], ["O", 0.6186, 0.7727, 0.2032], ["O", 0.2925, 0.9145, 0.2483], ["O", 0.0116, 0.4622, 0.5892], ["O", 0.0975, 0.585, 0.865], ["O", 0.6364, 0.6981, 0.8223], ["O", 0.4593, 0.4062, 0.7314], ["O", 0.8061, 0.4705, 0.7069], ["O", 0.3209, 0.4609, 0.2274], ["O", 0.3726, 0.5053, 0.335], ["O", 0.7687, 0.4808, 0.8157], ["In", 0.8208, 0.691, 0.8287], ["O", 0.1908, 0.8695, 0.3458], ["In", 0.4868, 0.6724, 0.3877], ["O", 0.1337, 0.7216, 0.6614], ["In", 0.6435, 0.896, 0.8264], ["O", 0.2706, 0.5469, 0.5422], ["In", 0.4949, 0.6502, 0.5212], ["In", 0.1796, 0.5101, 0.3351], ["In", 0.4466, 0.0209, 0.7726], ["O", 0.9651, 0.8257, 0.8778], ["O", 0.745, 0.4213, 0.3924], ["O", 0.4425, 0.8027, 0.8644], ["In", 0.2719, 0.6934, 0.8091], ["O", 0.8393, 0.005, 0.8695], ["In", 0.6173, 0.4643, 0.4507], ["In", 0.2937, 0.1905, 0.7525], ["In", 0.8441, 0.3899, 0.6417], ["In", 0.7334, 0.0185, 0.3313], ["O", 0.3233, 0.0265, 0.5888], ["O", 0.7334, 0.9791, 0.6726], ["In", 0.4688, 0.1058, 0.6513], ["In", 0.0676, 0.9769, 0.3497], ["O", 0.9948, 0.5536, 0.2121], ["O", 0.6721, 0.6471, 0.2782], ["O", 0.4629, 0.2798, 0.4119], ["In", 0.7224, 0.5391, 0.3301], ["In", 0.2985, 0.1594, 0.4631], ["O", 0.7771, 0.4267, 0.4923], ["In", 0.1309, 0.4221, 0.7321], ["O", 0.1782, 0.1694, 0.4024], ["O", 0.9134, 0.7762, 0.7597], ["O", 0.6828, 0.6483, 0.4966], ["O", 0.649, 0.8637, 0.4094], ["In", 0.1672, 0.9372, 0.8543], ["O", 0.8473, 0.0273, 0.262], ["O", 0.5958, 0.6776, 0.6997], ["In", 0.3509, 0.3046, 0.3474], ["H", 0.0614, 0.5417, 0.1919], ["H", 0.3568, 0.4377, 0.1979], ["H", 0.82, 0.1574, 0.2042], ["H", 0.6107, 0.854, 0.1946], ["H", 0.4167, 0.1104, 0.8769], ["H", 0.4281, 0.8765, 0.8789], ["H", 0.8697, 0.9436, 0.8848], ["H", 0.1153, 0.557, 0.8976]]}, "definitions": "The barrier for holes is the channel's valence edge less the insulator's, and that for electrons is the insulator's conduction edge less the channel's. By our own rule, the glass's valence edge passes over one filled level for every 20 anions, which in oxides usually puts it 0.2 to 0.7 eV under the highest, and with nitrogen can put it further. Its conduction edge passes over up to as many empty levels that are spread over fewer than ten atoms.", "run_times": ["r²SCAN and HSE06 on the channel in our DFT code, 2 runs (3 to 12 atoms): 8 to 30 s each on 16 vCPUs (AMD EPYC, Intel Xeon).", "melt, quench and vibrations of the glass with PET-MAD, 6 runs (115 atoms): 1,498 to 3,510 s each on 4 vCPUs (AMD EPYC, Intel Xeon).", "r²SCAN relaxation of the glass in our DFT code, 6 runs (115 atoms): 99 to 531 s each on 16 vCPUs (AMD EPYC, Intel Xeon).", "levels of the glass in our DFT code, once with HSE06 and twice with dielectric-dependent PBE0, 6 runs (115 atoms): 359 to 813 s each on 16 vCPUs (AMD EPYC, Intel Xeon).", "melt and quench of the film with PET-MAD, 16 runs (142 atoms): 1,908 to 4,315 s each on 4 vCPUs (AMD EPYC).", "relaxation of the sheet on the film with PET-MAD and D3, 16 runs (178 atoms): 395 to 1,092 s each on 4 vCPUs (AMD EPYC).", "r²SCAN+rVV10 relaxation of the stack in our DFT code, 16 runs (178 atoms): 59 to 210 s each on 16 vCPUs (AMD EPYC, Intel Xeon)."]}